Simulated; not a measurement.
{"formula": "Ca4AgIn", "space_group": "P2_1/m", "property": "optical response and colour of a metal", "method": {"name": "r²SCAN", "program": "dft", "known_error": "In our tests on 21 metals, its reflectance near 633 nm missed the measured one by 4 percentage points in the median, but by 19 to 28 in copper, TiN and AuAl₂, and in an earlier test by 38 in VN."}, "notes": ["The spectrum is that of independent particles, without local fields or spin–orbit coupling. The free electrons' damping isn't calculated, but taken as 0.1 eV. The transitions between bands are smeared by 0.1 eV, and their lifetimes, which would smooth peaks and dips, are left out.", "A reflectance is a flat surface's at normal incidence, and the colour is that of its mirror reflection in daylight. They and ε are means over polarisations. The film is free-standing and has that mean ε, and the sunlight is AM1.5G. The sphere is far smaller than the wavelength, and a value for a range is a mean over photon energy.", "The lowest plasmon is taken as the first energy at which ε₁ rises through zero with an ε₂ under 2, or under 5 if that zero is sharp. The strongest peak of energy loss can lie far higher. Over 8 eV ε₁ often grazes zero, so the plasmon can be many eV wide, and another zero could have counted. Its energy hasn't been tested against measurement."], "values": {"unscreened_plasma_energy_of_free_electrons_eV": 2.33, "least_unscreened_plasma_energy_over_polarisations_eV": 2.04, "polarisation_of_plasmon_and_onset": "in the direction in which the crystal conducts best", "lowest_plasmon_eV": 9.9, "interband_onset_eV": null, "reflectance_percent": {"450 nm": 56, "550 nm": 63, "633 nm": 66, "650 nm": 67}, "permittivity_at_633_nm": {"ε1": -8.9, "ε2": 10}, "interband_ε2": {"0.5 eV": 84, "0.75 eV": 44, "1 eV": 29, "1.25 eV": 21, "1.5 eV": 18, "2 eV": 9.9, "3 eV": 3.9, "5 eV": 3.8}, "plasmonic_quality_−ε1/ε2_at_633_nm": 0.85, "colour_CIELAB": {"L*": 84, "a*": -1, "b*": 6, "C*": 6}, "sunlight_absorbed_by_an_opaque_piece_percent": 35, "daylight_through_a_10_nm_film_percent": 43, "width_of_hyperbolic_range_eV": 0.0, "absorption_of_a_small_sphere_in_water_um2_per_um3": {"400 to 700 nm": 44, "700 to 1350 nm": 6.0}, "mean_interband_ε2_from_800_to_2500_nm": 35}, "structure": {"cell": {"a": 5.769, "b": 7.403, "c": 8.99, "beta": 100.32}, "sites": [["Ca", "2e", 0.1526, 0.25, 0.0667], ["Ca", "2e", 0.7817, 0.25, 0.6245], ["Ca", "4f", 0.3148, 0.5131, 0.7344], ["Ag", "2e", 0.6329, 0.25, 0.9548], ["In", "2e", 0.2293, 0.25, 0.4238]], "relaxed_in": "r²SCAN", "starting_structure": "a calculated one from the Alexandria database"}, "ground_state": {"method": "r²SCAN", "program": "dft", "energy_above_hull_meV_per_atom": 70, "magnetic_order": "none"}, "notes_on_the_results": {"notes": ["The free electrons' plasma energy is 2.33 eV (2.6 along b, 2.3 nearly perpendicular to the ab plane and 2.0 at 6° from a). The plasmon is given for light polarised in the direction in which the crystal conducts best. That polarisation's ε₁ first rises through zero at 4.79 eV, but with an ε₂ of 3.3 that is too damped to count as a plasmon. With such a loss a zero counts only if its width is under a fifth of its energy, and this one's width is more than that energy. The lowest zero that is sharp, or has little loss, is the plasmon at 9.90 eV.", "Up to 8 eV, the mean ε₂ of the transitions between bands has a local peak of 4.2 at 5.3 eV. For light polarised in the direction in which the crystal conducts best, the ε₂ of the transitions between bands is already over 1 at 0.3 eV, the lowest energy that is looked at, so no onset is given. A clear window, in which it stays under 1 just above the plasmon, is looked for only where the plasmon lies under 5 eV.", "At 633 nm, depending on the polarisation, the reflectance runs from 63 to 69%, a contrast of 6 points.", "Between 0.5 and 5 eV, a small sphere of it in water absorbs with its most prominent peak at 3.20 eV, where its cross-section for each volume is 78 μm² per μm³ and ε is −3.4 + 3.8i for the polarisation that absorbs most. The sphere's plasmon needs ε₁ near −3.5 and a small ε₂.", "From 3.96 eV to 5.33 eV, ε₁ is negative for one polarisation and positive for another, and that is the widest of several such stretches. But to count as hyperbolic it has to be larger in size than ε₂ in both, and no such range is 0.05 eV wide. Within that stretch it comes nearest at 4.31 eV, where ε is −1.2 + 3.7i at 5° from a and 1.1 + 3.3i nearly perpendicular to the ab plane."]}, "run_times": {"this_property": ["r²SCAN single point with independent-particle optics (12 atoms, 180 k-points, 216 bands, k·p interpolation between the k-points): 89 s on 16 vCPUs (AMD EPYC)."]}}